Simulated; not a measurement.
{"formula": "MnCuAu2", "space_group": "Pmmn", "property": "magnetic ground state among collinear orders", "method": {"name": "r²SCAN", "program": "dft", "known_error": "On metals of V to Ni other than oxides and halides in our tests, it told rightly whether a magnet has a net moment or is an antiferromagnet in 82 of 96, made strong magnets' net moments 14% too large on average, and gave moments to 13 of 22 that have no magnetic order. Its competing phases and elements may have used any of our builds. Put on one zero, their energies agreed within 0.13 meV per atom in nine of ten, but about one magnetic run in fifty ended in another state."}, "notes": ["The moments are spins alone, and a site's is that within a sphere whose radius is about 0.4 of its atom's shortest bond.", "The values with spin–orbit coupling rest on a further run, with no atom moved and the spins started along c. All the others leave it out.", "Moments that are too large can reverse the polarisation's sign, as they do in iron.", "In our tests r²SCAN made most magnetic metals' net moments too large, a few by over half. A weak moment can be several times too large, and even a large one may not be real."], "caution": "Some of these results are doubtful; see the notes after them.", "values": {"magnetic_order": "ferromagnetic", "kind_of_order_is_decided_in_this_method": true, "net_moment_μB_per_formula_unit": 4.36, "magnetisation_T": 0.82, "site_moments_μB": {"Mn": 4.17, "Au": 0.06}, "spin_polarisation_at_fermi_level_percent": -23, "with_spin_orbit": {"sizes_of_spin_moments_μB": {"Mn": 4.17}, "net_spin_moment_μB_per_formula_unit": 4.38}, "without_it_on_the_same_k_points": {"sizes_of_spin_moments_μB": {"Mn": 4.18}, "net_spin_moment_μB_per_formula_unit": 4.39}, "list_of_orders": [{"order": "parallel spins", "energy_meV_per_magnetic_atom": 0}, {"order": "spins opposed in half of the Mn–Mn pairs at 3.99 Å, none at 4.58 Å and all at 4.77 Å", "energy_meV_per_magnetic_atom": 10.4}, {"order": "spins opposed in 1/4 of the Mn–Mn pairs at 3.99 Å, half at 4.58 Å and none at 4.77 Å", "energy_meV_per_magnetic_atom": 12.7}, {"order": "spins opposed in half of the Mn–Mn pairs at 3.99 Å, all at 4.58 Å and none at 4.77 Å", "energy_meV_per_magnetic_atom": 16.2}, {"order": "spins opposed in all of the Mn–Mn pairs at 3.99 Å, none at 4.58 Å and all at 4.77 Å", "energy_meV_per_magnetic_atom": 46}]}, "structure": {"origin_choice": 2, "cell": {"a": 4.586, "b": 5.673, "c": 4.748}, "sites": [["Mn", "2a", 0.25, 0.25, 0.1755], ["Cu", "2b", 0.25, 0.75, 0.1807], ["Au", "4e", 0.25, 0.5006, 0.6887]], "relaxed_in": "r²SCAN", "starting_structure": "a calculated one from the Alexandria database"}, "ground_state": {"method": "r²SCAN", "program": "dft", "energy_above_hull_meV_per_atom": 28}, "notes_on_the_results": {"notes": ["By their coarse meshes of k-points, the list's energies can be several meV off.", "The polarisation is averaged over about 0.1 eV, and is negative since it favours the minority spin.", "This is the lowest state found from 11 collinear starts. The list's distances and energies, per Mn, are from rougher runs with fewer k-points, on the structure relaxed from parallel spins. With the two compared states relaxed and with the full k-points, the best other state lies 8.2 meV per Mn higher. The list leaves out further states, from +30 up."]}}